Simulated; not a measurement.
{"formula": "Sr6InCr(BO3)6", "space_group": "R-3", "property": "magnetocrystalline anisotropy and orbital moments", "method": {"name": "r²SCAN with spin–orbit coupling, in the projected form, by second variation", "program": "dft", "known_error": "On insulators with first-row d³ or high-spin d⁵ ions in our tests, it missed the measured anisotropy by up to 0.35 meV per magnetic atom. On eight of those in the DFT code, second variation missed by up to 0.13 meV, which was half of that crystal's measured value, and gave the wrong sign for one with a tiny anisotropy. r²SCAN has no unique form for spins that can tilt. On 60 random magnets with small cells, in the DFT code but with older PAW data and coarser k-meshes, the spin–orbit part in its multicollinear form, which we trust less, differed from the projected form's by a median of 21%, and had the other sign for 6. In the projected form, second variation came within 10% of self-consistent runs for 56 of the 58 of those that had both."}, "notes": ["These values belong to the calculated collinear order, which may well not be the real one, and another order would have others.", "The anisotropy is for 0 K, and includes the dipolar energy. We haven't tested the orbital moments against measurements.", "The remaining notes are on the crystal's structure and ground state.", "In our tests on oxides, the gap in r²SCAN with a U missed measured ones by 0.5 eV on average, and was about as often too wide as too narrow.", "r²SCAN+U can choose the wrong magnetic order, or give one to a crystal that really has none."], "caution": "Some of these results are doubtful; see the notes after them.", "values": {"anisotropy_constant_MJ_per_m3": 0.0002, "anisotropy_energy_meV_per_magnetic_atom": 0.0005, "easy_axis": "c", "direction_is_clear_of_the_known_error": false, "spin_magnetisation_T": 0.09, "orbital_moments_μB": {"spins along c": {"Cr": -0.024}, "spins along a": {"Cr": -0.023}}}, "structure": {"cell": {"a": 12.094, "c": 9.094}, "sites": [["Sr", "18f", 0.0408, 0.472, 0.3051], ["In", "3a", 0, 0, 0], ["Cr", "3b", 0, 0, 0.5], ["B", "18f", 0.0562, 0.1893, 0.2378], ["O", "18f", 0.0092, 0.2638, 0.1877], ["O", "18f", 0.0287, 0.8738, 0.1464], ["O", "18f", 0.0453, 0.1575, 0.3855]], "relaxed_in": "r²SCAN+U (U = 1 eV on Cr)", "starting_structure": "a calculated one from the Materials Cloud three-dimensional crystals database, as copied in the data set Massive Atomic Diversity"}, "ground_state": {"method": "r²SCAN+U", "program": "dft", "energy_above_hull_meV_per_atom": 0, "magnetic_order": "ferromagnetic", "kind_of_order_is_decided_in_this_method": false}, "notes_on_the_results": {"notes": ["Spin–orbit coupling is added to the collinear state by second variation. In r²SCAN the spin moments within atomic spheres are Cr 2.42 μB. This calculation leaves out the U, so its moments and gap differ from the ground state's. Without spin–orbit coupling, and on a rough k-mesh, the gap is about 3.6 eV.", "The easy axis comes out as c. Spins at right angles to it, along a, cost 0.0005 meV per magnetic atom more, so K = 0.0002 MJ/m³. K is less than semilocal functionals usually miss by in an insulator, so which direction is easier isn't settled.", "In meV per magnetic atom, the energy along a less that along c is made of +0.0036 from spin–orbit coupling in second variation and −0.0031 from the dipolar fields between the atoms (without a sample's shape). Half the change in each element's spin–orbit energy is Sr −0.0009, In +0.0014, Cr +0.0073, B −0.0002, O −0.0040. That splits what two elements cause together equally between them, and would add up to the first part if second order were exact.", "Orbital moments are means over a site's atoms, projected on orthogonalised (Löwdin) atomic orbitals, in second variation, and positive where parallel to the atom's spin.", "The anisotropy field 2|K|/M would be 0.0058 T and the hardness 0.18, but no field, magnetic hardness or energy product is given as a value, since K's sign isn't settled.", "The dipolar part is summed over the spin density of the run without spin–orbit coupling. It leaves out each atom's field on itself, taking an atom to be all the points that lie nearest to it. With touching spheres as the atoms, it would be +0.0015 meV per magnetic atom, in place of −0.0031.", "In its projected form, r²SCAN sees the spin density only along the direction that is being tested, so a tilt of the spins away from that direction has no exchange field.", "The finest k-mesh has 216 points, with a smearing of 0.05 eV. The directions are compared by their free energies at that smearing. The PAW data and the cutoff, of 594 eV, are the defaults of the DFT code.", "The remaining notes are on the crystal's structure and ground state.", "The magnetic order is undecided, since the lowest states are too close to rank with confidence. The spins lie 7.6 Å or more apart and hardly couple, so they would be paramagnetic at all but the lowest temperatures."]}, "run_times": {"this_property": ["r²SCAN single point (32 atoms, 3×3×3 k-mesh, spin-polarised): 24 s on 4 vCPUs (Intel Xeon).", "NumPy and SciPy, dipolar sum over the spin density: 40 s on 4 vCPUs (Intel Xeon).", "r²SCAN single point with force-theorem magnetic anisotropy, continued from the converged state (32 atoms, 3×3×3 k-mesh, 6×6×6 k-mesh for the non-self-consistent bands, spin-polarised): 3.5 min on 4 vCPUs (Intel Xeon).", "Together these used 18 vCPU-minutes."]}}